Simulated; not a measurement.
{"material": "amorphous C₅₈H₄₂ at 1.821 g/cm³", "family": "covalent amorphous films", "design": {"base": "C", "second": "H", "second_percent": 42, "third": null, "third_percent": 0, "fourth": null, "fourth_percent": 0, "packing": 74}, "nominal_atomic_percent": {"C": 58.0, "H": 42.0}, "method": "One cell of this glass, which learned potentials quenched from the melt and DFT then relaxed. One cell's values scatter about the glass's. Springs hindered gas molecules from forming while it was hot, and where there is Si they also hinder any O from bonding to C or H. The density is an input. So fast a quench leaves far more dangling bonds than a real film has, and the composition may really crystallise or unmix. VASP then calculated the cells in r²SCAN+rVV10 at one k-point, without spin. A cell counts as relaxed if no force is over 0.15 eV/Å. A learned potential proposes how the ions follow a strain or a field, and directions in which it slides are pinned. That can leave one cell's modulus a fifth too high. The moduli are Voigt's averages, an upper bound. Neighbours are counted within 0.4 Å of the sum of their covalent radii but not across four-membered rings, and their means are over the atoms other than hydrogen. The mean bond length averages each kind of bond's median, and leaves out bonds to hydrogen. The formation energy is from the elements' crystals and molecules, whose runs had their own cutoff and k-meshes, with no correction. The electrons' responses are plain r²SCAN's. The spectrum is of independent electrons on a finer mesh, with the empty bands raised by HSE06's shift. The index is at 633 nm, from ε∞ in a finite field, with that spectrum's dispersion. A defect's absorption can pull a cell's index below √ε∞.", "check_against_measurements": {"summary": "Against measurements on deposited films, at their measured densities, this method's mean error, and its root-mean-square error in a change, were: Young's modulus 15% high and 31% (9 cases, and 4 with no value); index 31% high and 76% (10 cases, and 7 with no value); dielectric constant κ 4% low and 23% (13 cases, and 1 with no value). Over amorphous materials of all sorts, they were 1% high and 2% for 50 bond lengths, and 1% high and 13% for 53 coordination numbers. The index did no better than predicting no change. No formation energy or thermal conductivity was compared.", "properties": {"Young's modulus": {"bar": "missed, with an error in a change of 31%, against a bar of 22% and 143% for predicting no change", "least_change_taken_as_resolved": "37%"}, "dielectric constant κ": {"bar": "missed, with an error in a change of 23%, against a bar of 15% and 40% for predicting no change", "least_change_taken_as_resolved": "27%"}, "mean bond length": {"bar": "missed, with an error in a change of 2.7% among films, against a bar of 2% and 22% for predicting no change", "least_change_taken_as_resolved": "4%"}, "mean coordination number": {"bar": "missed, with an error in a change of 13% (15% among films), against a bar of 10% and 69% for predicting no change", "least_change_taken_as_resolved": "17%"}}, "failed": {"refractive index": "an error in a change of 76%, against a bar of 3.5% and 18% for predicting no change"}}, "atoms_in_the_cell": {"C": 83, "H": 60}, "density_g_per_cm3": 1.821, "youngs_modulus_gpa": 130.811, "mean_coordination": 3.277, "mean_bond_length_angstrom": 1.427, "formation_energy_ev_per_atom": 0.092, "pressure_gpa": 7.823, "bulk_modulus_gpa": 98.063, "shear_modulus_gpa": 51.191, "hse06_gap_between_levels_at_gamma_ev": 0.39, "failures": ["It gave no response to a field. The electrons didn't reach self-consistency."], "structure_from_the_learned_potential": {"cubic_cell_side_angstrom": 9.879, "positions_angstrom": {"C": [[4.892, 9.619, 1.722], [0.704, 4.889, 8.505], [2.443, 9.517, 1.293], [1.316, 0.273, 0.602], [4.822, 6.077, 7.62], [1.173, 1.661, 0.702], [2.781, 1.552, 6.592], [9.871, 6.344, 4.198], [5.025, 1.83, 9.746], [7.379, 8.837, 7.224], [3.56, 6.78, 3.506], [7.42, 2.991, 2.313], [4.972, 1.55, 5.579], [2.233, 4.236, 0.48], [4.967, 2.945, 5.591], [7.598, 4.49, 2.452], [7.22, 3.497, 9.757], [8.983, 5.479, 6.327], [3.826, 9.252, 5.999], [7.013, 2.647, 0.921], [6.564, 3.191, 8.461], [3.824, 3.677, 2.402], [2.073, 1.519, 3.132], [3.876, 1.111, 0.002], [7.968, 4.681, 0.072], [3.598, 7.921, 2.761], [6.109, 0.82, 4.983], [9.721, 8.094, 1.959], [0.428, 1.422, 7.063], [2.37, 8.413, 2.17], [6.086, 1.598, 0.733], [3.729, 0.155, 1.01], [1.692, 0.907, 7.214], [2.46, 8.742, 6.374], [2.423, 5.277, 4.934], [1.375, 3.472, 6.15], [4.152, 6.057, 6.325], [1.943, 2.227, 1.818], [7.326, 8.463, 2.505], [2.697, 6.432, 9.264], [7.555, 6.743, 4.714], [1.033, 8.684, 8.473], [1.095, 3.911, 9.469], [8.651, 6.942, 3.853], [5.148, 6.864, 9.854], [9.108, 9.327, 5.397], [9.114, 0.684, 7.493], [3.621, 5.005, 5.698], [0.296, 2.591, 6.258], [1.15, 6.8, 3.533], [8.548, 9.632, 6.733], [6.308, 7.259, 4.318], [9.549, 8.416, 0.631], [2.882, 5.401, 0.401], [9.159, 2.54, 5.256], [2.034, 9.42, 7.678], [9.368, 2.882, 3.971], [4.872, 8.54, 2.6], [2.664, 2.91, 6.305], [7.802, 6.108, 5.966], [9.224, 4.87, 7.768], [5.104, 2.94, 8.791], [1.276, 4.707, 5.451], [0.624, 9.107, 9.7], [3.807, 3.606, 5.942], [2.605, 3.38, 1.592], [6.496, 9.59, 8.178], [1.556, 6.119, 8.264], [4.112, 6.865, 8.731], [1.138, 7.806, 2.548], [8.644, 2.244, 2.855], [0.09, 5.463, 5.309], [8.557, 7.801, 2.758], [8.291, 5.095, 1.309], [8.239, 5.504, 8.771], [0.585, 2.601, 9.66], [6.107, 0.401, 1.47], [6.123, 8.032, 3.161], [7.294, 9.64, 1.769], [3.898, 0.856, 6.114], [0.63, 7.369, 7.951], [6.093, 3.766, 5.119], [2.376, 6.286, 3.986]], "H": [[6.356, 1.191, 3.993], [5.046, 5.076, 7.959], [2.043, 2.25, 3.937], [9.558, 8.342, 5.389], [5.64, 9.008, 8.501], [9.865, 0.168, 5.1], [1.757, 8.988, 5.578], [6.354, 4.495, 5.874], [6.989, 2.298, 7.998], [3.996, 7.888, 8.376], [0.329, 3.502, 3.697], [4.117, 2.807, 2.981], [8.698, 0.893, 8.47], [3.867, 7.012, 5.932], [8.329, 1.254, 3.174], [7.032, 9.878, 9.074], [4.055, 8.973, 4.97], [0.513, 7.423, 6.876], [4.506, 2.717, 7.921], [3.712, 4.506, 3.087], [8.212, 0.193, 1.409], [6.608, 4.963, 2.507], [4.597, 8.792, 6.624], [8.33, 9.313, 4.641], [8.931, 3.821, 7.695], [4.473, 6.284, 3.768], [9.536, 7.179, 8.348], [5.764, 6.624, 7.562], [5.485, 5.849, 0.194], [8.948, 5.94, 1.428], [8.339, 1.88, 5.468], [5.491, 7.094, 4.993], [8.576, 6.456, 9.145], [4.771, 7.294, 0.886], [2.947, 9.512, 8.282], [7.766, 7.938, 7.71], [6.106, 0.61, 7.714], [8.081, 4.699, 3.398], [7.281, 5.695, 8.298], [6.684, 3.988, 7.742], [9.645, 2.285, 9.054], [6.802, 8.485, 6.374], [6.57, 2.715, 2.934], [6.034, 7.43, 9.569], [2.382, 7.323, 9.821], [6.988, 0.926, 5.61], [3.039, 1.374, 9.26], [9.35, 2.118, 2.038], [1.266, 0.804, 3.282], [5.805, 4.355, 4.249], [2.049, 5.899, 7.308], [2.439, 7.67, 6.481], [5.917, 9.644, 4.89], [8.58, 8.179, 0.202], [3.012, 0.978, 3.262], [6.982, 6.143, 6.652], [4.65, 3.921, 1.73], [6.985, 3.21, 4.896], [3.604, 5.622, 1.169], [4.66, 3.828, 9.252]]}}, "structure_relaxed_by_dft": {"cubic_cell_side_angstrom": 9.879, "positions_angstrom": {"C": [[4.872, 9.61, 1.71], [0.707, 4.894, 8.496], [2.425, 9.51, 1.278], [1.298, 0.276, 0.602], [4.835, 6.09, 7.602], [1.151, 1.68, 0.705], [2.793, 1.544, 6.613], [9.865, 6.338, 4.205], [5.013, 1.847, 9.763], [7.362, 8.834, 7.219], [3.549, 6.76, 3.483], [7.415, 2.989, 2.329], [4.976, 1.55, 5.59], [2.241, 4.246, 0.474], [4.961, 2.949, 5.6], [7.607, 4.484, 2.49], [7.249, 3.487, 9.76], [8.978, 5.469, 6.335], [3.859, 9.241, 6.021], [7.018, 2.649, 0.923], [6.577, 3.196, 8.454], [3.851, 3.669, 2.377], [2.084, 1.534, 3.141], [3.864, 1.118, 9.878], [7.983, 4.688, 0.093], [3.585, 7.901, 2.732], [6.115, 0.831, 4.974], [9.711, 8.085, 1.951], [0.434, 1.411, 7.065], [2.353, 8.387, 2.134], [6.074, 1.607, 0.745], [3.71, 0.151, 0.997], [1.69, 0.885, 7.207], [2.496, 8.713, 6.394], [2.42, 5.26, 4.924], [1.38, 3.481, 6.212], [4.168, 6.058, 6.303], [1.937, 2.24, 1.818], [7.314, 8.462, 2.504], [2.699, 6.448, 9.255], [7.542, 6.737, 4.718], [1.039, 8.664, 8.468], [1.093, 3.93, 9.473], [8.641, 6.937, 3.858], [5.156, 6.861, 9.846], [9.1, 9.325, 5.391], [9.106, 0.681, 7.487], [3.626, 5.003, 5.687], [0.305, 2.606, 6.279], [1.14, 6.782, 3.523], [8.538, 9.626, 6.73], [6.293, 7.247, 4.317], [9.532, 8.444, 0.627], [2.897, 5.407, 0.383], [9.171, 2.538, 5.257], [2.041, 9.405, 7.679], [9.37, 2.857, 3.969], [4.856, 8.532, 2.589], [2.671, 2.912, 6.371], [7.796, 6.094, 5.969], [9.214, 4.877, 7.777], [5.12, 2.956, 8.799], [1.283, 4.706, 5.469], [0.638, 9.087, 9.69], [3.809, 3.606, 5.978], [2.616, 3.381, 1.578], [6.49, 9.591, 8.186], [1.56, 6.133, 8.241], [4.118, 6.875, 8.72], [1.124, 7.78, 2.525], [8.622, 2.202, 2.871], [0.093, 5.459, 5.317], [8.55, 7.796, 2.76], [8.271, 5.114, 1.332], [8.259, 5.528, 8.803], [0.578, 2.616, 9.661], [6.089, 0.409, 1.477], [6.109, 8.028, 3.162], [7.274, 9.647, 1.776], [3.916, 0.85, 6.136], [0.616, 7.376, 7.908], [6.09, 3.764, 5.112], [2.366, 6.269, 3.969]], "H": [[6.354, 1.213, 3.983], [5.071, 5.088, 7.945], [2.073, 2.272, 3.946], [9.544, 8.334, 5.372], [5.637, 9.012, 8.533], [9.867, 0.161, 5.097], [1.789, 8.918, 5.584], [6.369, 4.49, 5.863], [7.002, 2.316, 7.959], [4.016, 7.905, 8.371], [0.313, 3.497, 3.668], [4.152, 2.788, 2.944], [8.689, 0.898, 8.467], [3.899, 7.013, 5.898], [8.282, 1.227, 3.219], [7.045, 0.006, 9.073], [4.094, 8.969, 4.988], [0.543, 7.445, 6.828], [4.514, 2.731, 7.931], [3.751, 4.493, 3.076], [8.192, 0.207, 1.416], [6.626, 4.987, 2.585], [4.634, 8.784, 6.648], [8.314, 9.332, 4.638], [8.91, 3.825, 7.722], [4.465, 6.265, 3.751], [9.502, 7.188, 8.257], [5.768, 6.657, 7.535], [5.493, 5.841, 0.181], [8.849, 6.014, 1.451], [8.356, 1.872, 5.485], [5.471, 7.063, 4.989], [8.629, 6.463, 9.2], [4.766, 7.279, 0.88], [2.934, 9.518, 8.319], [7.736, 7.916, 7.687], [6.092, 0.611, 7.719], [8.119, 4.67, 3.43], [7.299, 5.755, 8.342], [6.691, 4.016, 7.752], [9.661, 2.291, 9.02], [6.779, 8.501, 6.361], [6.555, 2.711, 2.94], [6.045, 7.434, 9.572], [2.398, 7.34, 9.819], [6.999, 0.937, 5.6], [3.029, 1.392, 9.252], [9.317, 2.024, 2.051], [1.262, 0.833, 3.306], [5.805, 4.349, 4.234], [2.051, 5.931, 7.288], [2.506, 7.64, 6.526], [5.925, 9.651, 4.877], [8.53, 8.313, 0.216], [3.018, 0.974, 3.257], [6.985, 6.128, 6.668], [4.673, 3.92, 1.698], [6.974, 3.188, 4.887], [3.629, 5.624, 1.143], [4.682, 3.854, 9.26]]}}, "run_times": ["melt and quenches on learned NEPs in LAMMPS, and an anneal on PET-MAD-S 1.6, 6 runs (142 to 143 atoms): 5,370 to 9,064 s each on 4 vCPUs (AMD EPYC, Intel Xeon).", "r²SCAN+rVV10 relaxation in VASP, 5 runs (142 to 143 atoms): 400 to 888 s each on 16 vCPUs (AMD EPYC).", "a step, with no result, 3 runs: 49 to 3,468 s each on 16 vCPUs (AMD EPYC, Intel Xeon).", "r²SCAN+rVV10 elastic constants in VASP, 5 runs (142 to 143 atoms): 549 to 1,435 s each on 16 vCPUs (AMD EPYC, Intel Xeon).", "HSE06 levels in VASP, 3 runs (143 atoms): 138 to 571 s each on 16 vCPUs (AMD EPYC, Intel Xeon).", "r²SCAN optical spectrum in VASP, 3 runs (143 atoms): 264 to 379 s each on 16 vCPUs (AMD EPYC, Intel Xeon)."]}